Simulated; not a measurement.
{"formula": "Mn2VSe3", "space_group": "P2_1/m", "property": "one free layer's structure and bands, and the energy to peel it off the crystal", "method": {"name": "r²SCAN+rVV10", "program": "dft", "known_error": "Layers with moments or a Hubbard U are all but untested against measurement, and in our tests of r²SCAN+rVV10 on others its exfoliation energies lay within the wide scatter of measurements for three crystals and 35% under the one measurement for a fourth, and of gapless layers only graphene has been compared, whose work function it put 0.3 eV too low."}, "notes": ["The layer's values leave out spin–orbit coupling.", "The free layer keeps the order of spins that it has within the crystal, and no other was tried.", "r²SCAN can give a metal moments that the real one lacks, so the layer's may be false, and so may the bands that it has with them.", "The shortest contact between the crystal's layers is Se–Se.", "The layer was relaxed with about 14 Å of vacuum between its images, keeping its symmetry, and wasn't tested for distortions or unstable vibrations. Its cell is converged to about 0.3% by its stress, with any steps made between relaxations in fixed cells.", "The space group and the ground state are the bulk crystal's, as are the sizes of the errors in the later notes, though their warnings about the method hold for the layer too.", "The remaining notes are on the crystal's structure and ground state.", "Without a U, r²SCAN+rVV10 can turn an insulating sulfide or selenide with moments into a metal, as r²SCAN did GaV₄S₈ in our tests, though most such metals had no gap in HSE06 either.", "r²SCAN+rVV10 can give a metal moments that are too large, or that the real one lacks, and can choose the wrong order.", "r²SCAN's large moments on Mn made several metals' volumes over 5% too large in our tests."], "caution": "The crystal's structure or ground state is in some doubt; see the notes after the results.", "structure": {"free_layer": {"layer_group_in_its_standard_setting": "p2_1/m11", "cell": {"a": 3.812, "b": 22.223, "gamma": 90.0}, "columns": ["element", "x", "y", "height_Å", "moment_within_its_sphere_μB"], "atoms": [["Mn", 0.75, 0.4847, -1.046, -3.91], ["Mn", 0.75, 0.9847, -1.046, 3.91], ["Mn", 0.75, 0.2963, -0.226, -3.95], ["Mn", 0.75, 0.7963, -0.226, 3.95], ["Mn", 0.25, 0.2037, 0.226, 3.95], ["Mn", 0.25, 0.7037, 0.226, -3.95], ["Mn", 0.25, 0.0153, 1.046, 3.91], ["Mn", 0.25, 0.5153, 1.046, -3.91], ["V", 0.25, 0.3995, -0.141, 1.99], ["V", 0.25, 0.8994, -0.141, -1.99], ["V", 0.75, 0.1006, 0.141, -1.99], ["V", 0.75, 0.6006, 0.141, 1.99], ["Se", 0.75, 0.3797, -1.861, -0.05], ["Se", 0.75, 0.8797, -1.861, 0.05], ["Se", 0.25, 0.0549, -1.484, 0.07], ["Se", 0.25, 0.5549, -1.484, -0.07], ["Se", 0.75, 0.1953, -1.354, 0.01], ["Se", 0.75, 0.6953, -1.354, -0.01], ["Se", 0.25, 0.3047, 1.354, -0.01], ["Se", 0.25, 0.8047, 1.354, 0.01], ["Se", 0.75, 0.4451, 1.484, -0.07], ["Se", 0.75, 0.9451, 1.484, 0.07], ["Se", 0.25, 0.1203, 1.861, 0.05], ["Se", 0.25, 0.6203, 1.861, -0.05]], "relaxed_in": "r²SCAN+rVV10"}, "bulk_crystal": {"cell": {"a": 6.936, "b": 3.806, "c": 9.792, "beta": 97.55}, "sites": [["Mn", "2e", 0.0941, 0.25, 0.4139], ["Mn", "2e", 0.6259, 0.25, 0.0778], ["V", "2e", 0.1806, 0.25, 0.7092], ["Se", "2e", 0.5386, 0.25, 0.8206], ["Se", "2e", 0.7234, 0.25, 0.4637], ["Se", "2e", 0.9781, 0.25, 0.1637]], "relaxed_in": "r²SCAN+rVV10", "starting_structure": "a calculated one from the Alexandria database"}}, "values": {"exfoliation_energy_meV_per_Å2": 20.1, "exfoliation_energy_meV_per_atom": 72, "layer_band_gap_eV": 0.0, "layer_states_at_fermi_level_per_eV_per_atom": 0.22, "layer_work_function_eV": 5.37, "layer_magnetic_order": "antiferromagnetic", "layer_thickness_between_outermost_nuclei_Å": 3.72, "layer_strain_when_freed_percent": {"least": -1.1, "greatest": 0.2}, "layer_spacing_in_the_crystal_Å": 5.99, "shortest_contact_between_layers_Å": 3.77}, "ground_state": {"method": "r²SCAN+rVV10", "program": "dft", "energy_above_hull_meV_per_atom": 184, "magnetic_order": "antiferromagnetic"}, "notes_on_the_results": {"notes": ["The cell given is the layer's magnetic one, with 2 times the area of its chemical cell.", "The remaining notes are on the crystal's structure and ground state.", "The crystal's relaxation moved far from the starting structure."]}, "run_times": {"this_property": ["r²SCAN+rVV10 single point, 12 runs (24 atoms, spin-polarised): from 42 s (45 k-points, cell with vacuum) to 4.3 min (495 k-points) on 16 vCPUs (AMD EPYC), summing to 26 min.", "r²SCAN+rVV10 relaxation in a fixed cell, 4 runs (24 atoms, 45 k-points, spin-polarised, cell with vacuum): from 59 s (4 steps) to 98 s (5 steps) on 16 vCPUs (AMD EPYC), summing to 4.8 min.", "r²SCAN+rVV10 single point with band energies (24 atoms, 45 k-points, bands at 73 k-points, spin-polarised, cell with vacuum): 3.2 min on 16 vCPUs (AMD EPYC).", "Together these used 9.1 vCPU-hours."]}}